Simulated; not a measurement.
{"formula": "HfGa3", "space_group": "Pm-3m", "property": "optical response and colour of a metal", "method": {"name": "r²SCAN", "program": "dft", "known_error": "In our tests on 21 metals, its reflectance near 633 nm missed the measured one by 4 percentage points in the median, but by 19 to 28 in copper, TiN and AuAl₂, and in an earlier test by 38 in VN."}, "notes": ["The spectrum is that of independent particles, without local fields or spin–orbit coupling. The free electrons' damping isn't calculated, but taken as 0.1 eV. The transitions between bands are smeared by 0.1 eV, and their lifetimes, which would smooth peaks and dips, are left out.", "A reflectance is a flat surface's at normal incidence, and the colour is that of its mirror reflection in daylight. They and ε are means over polarisations. The film is free-standing and has that mean ε, and the sunlight is AM1.5G. The sphere is far smaller than the wavelength, and a value for a range is a mean over photon energy. The dip is the lowest clear local minimum from 390 to 750 nm, and its place is only rough.", "The lowest plasmon is taken as the first energy at which ε₁ rises through zero with an ε₂ under 2, or under 5 if that zero is sharp. The strongest peak of energy loss can lie far higher. Over 8 eV ε₁ often grazes zero, so the plasmon can be many eV wide, and another zero could have counted. Its energy hasn't been tested against measurement."], "structure": {"cell": {"a": 4.065}, "sites": [["Hf", "1a", 0, 0, 0], ["Ga", "3c", 0, 0.5, 0.5]], "relaxed_in": "r²SCAN", "starting_structure": "a calculated one from the Alexandria database"}, "values": {"unscreened_plasma_energy_of_free_electrons_eV": 7.99, "lowest_plasmon_eV": 15.23, "interband_onset_eV": null, "reflectance_percent": {"450 nm": 62, "550 nm": 56, "633 nm": 65, "650 nm": 67}, "permittivity_at_633_nm": {"ε1": -9.7, "ε2": 15}, "dip_in_reflectance": {"wavelength_nm": 530, "reflectance_percent": 55}, "interband_ε2": {"0.5 eV": 73, "0.75 eV": 55, "1 eV": 38, "1.25 eV": 28, "1.5 eV": 20, "2 eV": 14, "3 eV": 16, "5 eV": 13}, "plasmonic_quality_−ε1/ε2_at_633_nm": 0.64, "colour_CIELAB": {"L*": 80, "a*": 6, "b*": -3, "C*": 6}, "sunlight_absorbed_by_an_opaque_piece_percent": 27, "daylight_through_a_10_nm_film_percent": 25, "absorption_of_a_small_sphere_in_water_um2_per_um3": {"400 to 700 nm": 14, "700 to 1350 nm": 2.7}, "mean_interband_ε2_from_800_to_2500_nm": 41}, "ground_state": {"method": "r²SCAN", "program": "dft", "energy_above_hull_meV_per_atom": 43, "magnetic_order": "none"}, "notes_on_the_results": {"notes": ["With the transitions between bands, the lowest plasmon lies at 15.23 eV, where the mean ε₁ rises through zero and ε₂, with the free electrons' part, is 0.34.", "Up to 8 eV, the mean ε₂ of the transitions between bands has local peaks of 21 at 2.6 eV and 14 at 4.9 eV. It is already over 1 at 0.3 eV, the lowest energy that is looked at, so no onset is given. A clear window, in which it stays under 1 just above the plasmon, is looked for only where the plasmon lies under 5 eV.", "The absorption of a small sphere of it in water has no strong, clear peak between 0.5 and 5 eV, but rises to 41 μm² per μm³ by 5 eV. The sphere's plasmon needs ε₁ near −3.5 and a small ε₂.", "The remaining notes are on the crystal's structure and ground state.", "The crystal lies 43 meV per atom above another structure of this formula, a measured one (COD 1522705) in space group I4/mmm."]}, "run_times": {"this_property": ["r²SCAN single point with independent-particle optics (4 atoms, 864 k-points, 59 bands, k·p interpolation between the k-points): 32 s on 4 vCPUs (Intel Xeon)."]}}